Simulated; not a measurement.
{"formula": "KNbO3", "space_group": "P4mm", "property": "orbital make-up of the electronic states", "method": {"name": "r²SCAN, with Löwdin's projections of the states", "program": "our DFT code", "known_error": "In our tests on 61 crystals, our DFT code and VASP agreed within 0.05 eV on a centre and 1 point on a share nine times in ten, but another choice of orbitals often changes a share by 10 to 60% of itself, and typically moves a centre by 0.1 eV, or by 0.3 for an early metal's d and 0.7 for a metal's p."}, "notes": ["Our DFT code projects the states on free atoms' orbitals, made orthogonal by Löwdin's method, and our own script averages over energy, so counts and shares are approximate.", "A shell's centre is the mean energy of the middle 80% of its filled states, over all its element's atoms, and its marks are the means around their 10% and 90% points. Its count includes its share of the bonds, so a formally empty shell has one too.", "What a shell has below the lowest energy that is counted, as in the 2s bands of N, O and F, is left out, so its count can be short.", "Energies are from the valence-band top, and states are counted down to −12 eV, or −17 for K 3p. A shell may have gaps between its marks, so its centre is a mean and needn't be a level. Weight in a distant band can pull a mark far out, and the centre too.", "The shares of the highest filled and the lowest empty state are means over any states that are degenerate with them. Those within 0.3 eV can differ, since a flatter band nearby can outweigh that state.", "The rest of the states lies in shells that aren't named, such as most elements' outer s, or in no orbital, as between the atoms. Most metals' empty p shells aren't projected on, so their neighbours' counts and shares take in part of that weight.", "The remaining notes are on the crystal's structure and ground state.", "The gap in r²SCAN is typically 20 to 30% too narrow, by our tests."], "structure": {"cell": {"a": 3.975, "c": 4.107}, "sites": [["K", "1a", 0, 0, 0], ["Nb", "1b", 0.5, 0.5, 0.4829], ["O", "1b", 0.5, 0.5, 0.0337], ["O", "2c", 0.5, 0, 0.5269]], "relaxed_in": "r²SCAN", "starting_structure": "a calculated one from the Materials Project"}, "values": {"filled_shells": {"K 3p": {"electrons_per_atom": 6.0, "centre_eV": -11.29, "lower_mark_eV": -11.4, "upper_mark_eV": -11.2}, "Nb 4d": {"electrons_per_atom": 2.6, "centre_eV": -3.69, "lower_mark_eV": -5.2, "upper_mark_eV": -2.3}, "O 2p": {"electrons_per_atom": 4.9, "centre_eV": -2.33, "lower_mark_eV": -4.5, "upper_mark_eV": -0.8}}, "shares_within_0.3_eV_of_the_valence_band_top_percent": {"O 2p": 99, "the rest": 1}, "shares_within_0.3_eV_of_the_conduction_band_bottom_percent": {"Nb 4d": 95, "O 2p": 4, "the rest": 1}, "shares_of_the_highest_filled_state_percent": {"O 2p": 100}, "shares_of_the_lowest_empty_state_percent": {"Nb 4d": 100}}, "ground_state": {"method": "r²SCAN", "program": "our DFT code", "energy_above_hull_meV_per_atom": 0, "magnetic_order": "none"}, "notes_on_the_results": {"notes": ["The highest energy at which K 3p holds most of the states is −11.17 eV, and the next band begins 5.65 eV above that."]}, "run_times": {"this_property": ["Our DFT code, r²SCAN single point with density of states (5 atoms, 294 k-points, 14×14×14 k-mesh for the density of states): 18 s on 4 vCPUs (AMD EPYC)."]}}